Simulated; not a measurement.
{"formula": "CaGe2Br6", "space_group": "C2/m", "property": "effective masses", "method": {"name": "r²SCAN+rVV10 without spin–orbit coupling or phonons, as the bare bands' conductivity masses, averaged over each edge's carriers at 300 K", "program": "The DFT code and BoltzTraP2 26.3.1", "known_error": "In our tests against HSE06 with spin–orbit coupling, r²SCAN's mean masses were 8% off for the electrons of 12 semiconductors and 13% off for the holes of nine, which were mostly too light."}, "notes": ["A carrier's mass is the harmonic mean over directions.", "The distance to the next band is the least at one k-point, among the states within 0.1 eV of the edge.", "Coordinates of k are in the reciprocal axes of the conventional cell.", "The remaining notes are on the crystal's structure and ground state.", "The gap of a halide in r²SCAN+rVV10 is typically 25 to 35% too narrow, by our tests."], "values": {"electron_mass_mₑ": 0.55, "electron_masses_by_direction_mₑ": {"along b": 0.27, "at 5° from [101]": 0.78, "at 19° from [10−1]": 2.2}, "electron_mass_within_layers_mₑ": 0.41, "electron_density_of_states_mass_mₑ": 0.73, "effective_density_of_conduction_states_at_300_K_per_cm3": 1.6e+19, "conduction_bottom_at": "zone-boundary point k = (1, 0, −0.5)", "distance_to_the_next_conduction_band_eV": 0.26, "hole_mass_mₑ": 1.5, "hole_masses_by_direction_mₑ": {"along b": 1.3, "at 5° from [10−1]": 1.4, "at 19° from [101]": 2.0}, "hole_mass_within_layers_mₑ": 1.6, "hole_density_of_states_mass_mₑ": 4.1, "effective_density_of_valence_states_at_300_K_per_cm3": 2.1e+20, "valence_top_at": "near k = (0.07, 0.3, 0.49)", "distance_to_the_next_valence_band_eV": 0.01}, "structure": {"cell": {"a": 14.437, "b": 4.066, "c": 9.454, "beta": 102.4}, "sites": [["Ca", "2a", 0, 0, 0], ["Ge", "4i", 0.3312, 0, 0.6629], ["Br", "4i", 0.0309, 0, 0.3123], ["Br", "4i", 0.3074, 0, 0.3603], ["Br", "4i", 0.3569, 0, 0.9668]], "relaxed_in": "r²SCAN+rVV10", "starting_structure": "a calculated one from the Alexandria database"}, "ground_state": {"method": "r²SCAN+rVV10", "program": "dft", "energy_above_hull_meV_per_atom": 12, "magnetic_order": "none"}, "run_times": {"this_property": ["r²SCAN+rVV10 single point with band energies, 5 runs (9 atoms, 36 k-points): from 8 s (bands at 58 k-points) to 25 s (bands at 320 k-points) on 16 vCPUs (Intel Xeon), summing to 69 s.", "r²SCAN+rVV10 single point with band energies, 2 runs (9 atoms, 36 k-points): 9 s (bands at 42 k-points) and 13 s (bands at 1 k-point) on 4 vCPUs.", "BoltzTraP2, band interpolation and Boltzmann transport (9 atoms, 4 bands, 611 irreducible k-points): 30 s on 4 vCPUs (AMD EPYC).", "Together these used 22 vCPU-minutes."]}}